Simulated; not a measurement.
{"formula": "LaMg", "space_group": "Pm-3m", "property": "optical response and colour of a metal", "method": {"name": "r²SCAN", "program": "dft", "known_error": "In our tests on 21 metals, its reflectance near 633 nm missed the measured one by 4 percentage points in the median, but by 19 to 28 in copper, TiN and AuAl₂, and in an earlier test by 38 in VN."}, "notes": ["The spectrum is that of independent particles, without local fields or spin–orbit coupling. The free electrons' damping isn't calculated, but taken as 0.1 eV. The transitions between bands are smeared by 0.1 eV, and their lifetimes, which would smooth peaks and dips, are left out.", "A reflectance is a flat surface's at normal incidence, and the colour is that of its mirror reflection in daylight. They and ε are means over polarisations. The film is free-standing and has that mean ε, and the sunlight is AM1.5G. The sphere is far smaller than the wavelength, and a value for a range is a mean over photon energy. The dip is the lowest clear local minimum from 390 to 750 nm, and its place is only rough.", "r²SCAN misplaces the f levels of La, so the transitions from or to them are unreliable.", "The lowest plasmon is taken as the first energy at which ε₁ rises through zero with an ε₂ under 2, or under 5 if that zero is sharp. The strongest peak of energy loss can lie far higher."], "values": {"unscreened_plasma_energy_of_free_electrons_eV": 3.58, "lowest_plasmon_eV": 4.86, "interband_onset_eV": null, "width_of_clear_window_above_plasmon_eV": 0.0, "reflectance_percent": {"450 nm": 58, "550 nm": 56, "633 nm": 65, "650 nm": 65}, "permittivity_at_633_nm": {"ε1": -9.7, "ε2": 18}, "dip_in_reflectance": {"wavelength_nm": 520, "reflectance_percent": 54}, "interband_ε2": {"0.5 eV": 29, "0.75 eV": 28, "1 eV": 34, "1.25 eV": 36, "1.5 eV": 29, "2 eV": 16, "3 eV": 9.4, "5 eV": 4.1}, "plasmonic_quality_−ε1/ε2_at_633_nm": 0.55, "colour_CIELAB": {"L*": 81, "a*": 6, "b*": 0, "C*": 6}, "sunlight_absorbed_by_an_opaque_piece_percent": 39, "daylight_through_a_10_nm_film_percent": 29, "absorption_of_a_small_sphere_in_water_um2_per_um3": {"400 to 700 nm": 20, "700 to 1350 nm": 4.5}, "mean_interband_ε2_from_800_to_2500_nm": 32}, "structure": {"cell": {"a": 3.98}, "sites": [["La", "1a", 0, 0, 0], ["Mg", "1b", 0.5, 0.5, 0.5]], "relaxed_in": "r²SCAN", "starting_structure": "a measured one from the Crystallography Open Database"}, "ground_state": {"method": "r²SCAN", "program": "dft", "energy_above_hull_meV_per_atom": 0, "magnetic_order": "none"}, "notes_on_the_results": {"notes": ["The mean ε₁ first rises through zero at 0.66 eV, but with an ε₂ of 33 that is too damped to count as a plasmon. The lowest zero that is sharp, or has little loss, is the plasmon at 4.86 eV.", "Up to 8 eV, the mean ε₂ of the transitions between bands has local peaks of 39 at 1.2 eV and 5.6 at 5.4 eV. It is already over 1 at 0.3 eV, the lowest energy that is looked at, so no onset is given. It is over 1 at the plasmon, so no clear window, in which it would stay under 1, opens there.", "Between 0.5 and 5 eV, a small sphere of it in water absorbs with its most prominent peak at 4.60 eV, where its cross-section for each volume is 135 μm² per μm³ and ε is −2.1 + 2.9i. The sphere's plasmon needs ε₁ near −3.5 and a small ε₂."]}, "run_times": {"this_property": ["r²SCAN single point with independent-particle optics (2 atoms, 11×11×11 k-mesh, 30 empty bands): 12 s on 4 vCPUs (AMD EPYC)."]}}